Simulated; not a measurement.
{"formula": "C5H4O3", "space_group": "P2_1/c", "property": "relaxed structure and formation energy", "method": {"name": "r²SCAN+rVV10", "program": "dft", "known_error": "On molecular and organic crystals with hydrogen in our tests, none with a Hubbard U, it put 14 formation energies 0.1 eV per atom below their measured enthalpies, and made volumes 5% too small, on average. Its competing phases and elements may have used any of our builds. Put on one zero, their energies agreed within 0.13 meV per atom in nine of ten, but about one magnetic run in fifty ended in another state."}, "notes": ["The hull is built from a list of measured and predicted phases of these elements, in the same method. Most of those were relaxed by a learned potential and then loosely by DFT, which in a few left the potential's cell as it was.", "The formation energy leaves out zero-point energy, which matters with so much hydrogen.", "The cohesive energy is relative to free atoms, and not to free molecules.", "An organic compound can lie far above the hull and still keep, since its bonds change only over high barriers.", "The groups are judged by their atoms' distances, and leave out bonds to metals.", "A label such as C1 counts that element's sites, in the structure's order.", "The formation energy is relative to graphite, H₂ molecules and O₂ molecules.", "In a crystal of molecules, the gap in r²SCAN+rVV10 was typically 35 to 45% narrower than by G₀W₀ in our tests."], "structure": {"cell": {"a": 5.001, "b": 5.793, "c": 15.622, "beta": 87.68}, "sites": [["C", "4e", 0.0198, 0.2205, 0.3811], ["C", "4e", 0.0518, 0.5521, 0.622], ["C", "4e", 0.1512, 0.5997, 0.175], ["C", "4e", 0.2267, 0.1223, 0.4327], ["C", "4e", 0.3117, 0.7383, 0.7082], ["H", "4e", 0.0222, 0.6011, 0.4082], ["H", "4e", 0.1481, 0.0828, 0.6888], ["H", "4e", 0.4665, 0.7428, 0.7541], ["H", "4e", 0.4964, 0.697, 0.99], ["O", "4e", 0.2537, 0.5251, 0.6755], ["O", "4e", 0.2687, 0.5881, 0.9349], ["O", "4e", 0.3606, 0.2253, 0.9761]], "relaxed_in": "r²SCAN+rVV10", "before_relaxation": {"source": "a measured one from the Crystallography Open Database", "space_group": "P2_1/c", "cell": {"a": 5.189, "b": 5.886, "c": 16.223, "beta": 91.06}, "sites": [["C", "4e", 0.0194, 0.2179, 0.3818], ["C", "4e", 0.05, 0.5626, 0.6221], ["C", "4e", 0.1496, 0.6016, 0.1745], ["C", "4e", 0.2247, 0.1218, 0.4326], ["C", "4e", 0.3067, 0.7433, 0.7075], ["H", "4e", 0.022, 0.563, 0.4034], ["H", "4e", 0.163, 0.065, 0.6865], ["H", "4e", 0.463, 0.739, 0.7476], ["H", "4e", 0.491, 0.705, 0.99], ["O", "4e", 0.2489, 0.5324, 0.676], ["O", "4e", 0.2692, 0.5833, 0.9337], ["O", "4e", 0.3521, 0.2303, 0.9774]]}}, "values": {"formation_energy_eV_per_atom": -0.457, "energy_above_hull_meV_per_atom": 250, "cohesive_energy_eV_per_atom": 5.16, "band_gap_eV": 3.73, "gap_is_direct": false, "least_direct_gap_eV": 3.77, "density_g_per_cm3": 1.65, "volume_Å3_per_atom": 9.42, "magnetic_order": "none", "covalent_groups_of_non_metals_per_formula_unit": {"C5H4O3": 1}, "dimensions_of_bonding": 0, "is_polar": false, "nearest_neighbours_Å": {"H–O": 1.01, "C–H": 1.08, "C–O": 1.24, "C–C": 1.35}, "neighbours": {"C1": "3 C (1 at 1.37, 1 at 1.43 and 1 at 1.45 Å)", "C2 and C5": "1 H at 1.08 Å, 1 O at 1.35 to 1.37 Å and 1 C at 1.35 to 1.37 Å (O–C–C 110°)", "C3": "1 H at 1.08 Å and 2 C at 1.35 and 1.43 Å (C–C–C 106°)", "C4": "2 O at 1.24 and 1.31 Å (124° apart) and 1 C at 1.45 Å", "H1, H2 and H3": "1 C at 1.08 Å", "H4": "1 O at 1.01 Å, facing 1 O at 1.59 Å (O–H···O 177°)", "O1": "2 C at 1.35 and 1.37 Å (108° apart)", "O2": "1 C at 1.24 Å", "O3": "1 H at 1.01 Å and 1 C at 1.31 Å"}, "lowest_mixture_of_other_formulas": [{"formula": "H2O", "space_group": "R-3", "share_of_atoms": 0.5, "formation_energy_eV_per_atom": -1.067, "structure_is_from": "the Materials Project"}, {"formula": "C", "share_of_atoms": 0.375}, {"formula": "CO2", "space_group": "Pa-3", "share_of_atoms": 0.125, "formation_energy_eV_per_atom": -1.384, "structure_is_from": "the Materials Project"}], "energy_above_that_mixture_meV_per_atom": 250}, "measured": ["Measured at an unlisted temperature: a = 5.189 Å, b = 5.886 Å, c = 16.223 Å and β = 91.06° (Paluchowska et al., Acta Crystallographica C, 1996; COD 2004501). The relaxed volume is 8.7% smaller. In the measured cell, the relaxed fractional coordinates put every atom but H within 0.07 Å of its measured place, and every H within 0.24 Å. A measured place of H is often rough, above all where it was found with X-rays, which hardly see H and put it too near the atom that it is bonded to.", "Measured: formation enthalpy -502.4 kJ/mol, or -0.4339 eV/atom (298.15 K, static-bomb combustion calorimetry).", "Measured: formation enthalpy -502.4 kJ/mol (298.15 K, static-bomb combustion calorimetry).", "Measured: volume 10.32 Å³/atom (293 K, diffraction).", "Measured: volume 9.97 Å³/atom (120 K, diffraction)."], "notes_on_the_results": {"notes": ["DFT reaches this structure both by itself and after a learned potential has taken the relaxation's first steps. No distortion of lower symmetry was looked for, except any that an order of spins or orbitals brings, so the crystal may be unstable against one.", "Its volume ends 9% smaller than in the measured structure from which it began. The calculation leaves out thermal and zero-point expansion.", "The strongest bonds, judged by their lengths, form separate C₅H₄O₃ groups, and the shortest contact between those is H–O at 1.59 Å. Between atoms other than H it is O–O at 2.60 Å.", "Another structure of this formula, a measured one (COD 2237472) in space group P2_12_12_1, made of separate C₅H₄O₃ molecules whose atoms are bonded differently, lies 3 meV per atom below the crystal, which counts as a tie, and its volume is about 3% larger.", "The relaxed crystal is itself among the listed phases, and the Materials Project or the COD lists a sample in its space group.", "No moments survive from a start with parallel spins.", "The band gap is indirect, from the zone-boundary point k = (0.5, 0, 0) to a point near k = (0, 0.21, 0). The least direct gap lies at the zone-boundary point k = (0.5, 0, 0). Here k is in the reciprocal axes of the conventional cell."]}, "run_times": {"relaxation_and_ground_state": ["The learned potential PET-MAD, first guess at the structure, which DFT may not use (48 atoms): 20 s on 4 vCPUs (AMD EPYC).", "r²SCAN+rVV10 single point, 2 runs (48 atoms, 18 k-points, spin-polarised): 8 to 9 s each on 16 vCPUs (AMD EPYC).", "r²SCAN+rVV10 relaxation, 5 runs (48 atoms): from 7 s (24 k-points, 2 steps) to 20 s (18 k-points, 14 steps) on 16 vCPUs (AMD EPYC), summing to 69 s.", "r²SCAN+rVV10 single point with band energies, 2 runs (48 atoms, 24 k-points): 9 s (bands at 19 k-points) and 13 s (bands at 60 k-points) on 16 vCPUs (AMD EPYC).", "Together these used 30 vCPU-minutes."]}}